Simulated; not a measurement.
{"formula": "GaP", "crystal": "GaP", "space_group": "F-43m", "property": "how much a point defect lowers the lattice thermal conductivity", "of": {"defect": "S on P's site", "site": "4c (0.25, 0.25, 0.25)", "charge": 1, "unpaired_electrons": 0, "guest's_distance_from_that_site_in_r²SCAN_Å": 0.0, "masses_amu": {"S": 32.1, "P": 31.0}, "1e20_per_cm3_as_percent_of_the_atoms": 0.2}, "series": ["Defects on P's site in GaP, at a charge of +1, as scatterers of heat", "S on P's site in GaP, at each charge, as a scatterer of heat", "S on P's site in different crystals, at a charge of +1, as a scatterer of heat"], "method": {"programs": "VASP 6.6.1 for the forces, phono3py 4.13 for three-phonon scattering and the Boltzmann equation, FourPhonon 1.3 for four-phonon scattering, and our own scripts for the sum over the three lowest branches, isotope scattering (by Tamura's formula), relaxations, force constants and T-matrix", "steps": ["The defect's spin and starting structure were taken from a separate search of ours in VASP, among several structures.", "It was relaxed in r²SCAN in supercells of 64 and 216 sites, and from r²SCAN's structure in HSE06 and in PBEsol in 64, each at that method's own lattice constants, in a uniform background charge. Since one k-point can distort a defect in the small supercell, r²SCAN relaxed it there with 4 symmetric ones, and the force that one alone then leaves was taken out of the other two methods' relaxations. Its distances and stretching constants are given for the large supercell in r²SCAN, and for the small one in the other two.", "In each of those, force constants were calculated for the guest and its first neighbours, and for any far-moved or spin-bearing atoms and their neighbours, by moves of ±0.02 Å, with symmetry used for equivalent atoms. In r²SCAN's small supercell that was done for the nearest 17 atoms, out to about the second neighbours, and every method takes the outer ones' part from there. HSE06 and PBEsol take the change from the small supercell to the large one from r²SCAN. Further out, to about 11 Å, the change in the force constants comes from the defect's strain and the pure crystal's third-order constants.", "Each phonon's rate of scattering is the T-matrix's, which holds to all orders for one defect in an endless crystal (after Mingo and others, 2010). It's averaged over the defect's orientations, multiplied by the concentration, and added to the phonon's other rates. A rate that is given for a frequency is a weighted mean over the phonons within about 12% of it, each scaled to it as the fourth power (or within about 20% and as the square, for the pure crystal's). So near a sharp resonance it can be far from the rate at that very frequency. Mass and bonds interfere, so their separate parts don't add up to the whole. A resonance here is a frequency at which one scattering channel's phase shift rises through an odd multiple of π/2, where that channel scatters as strongly as it can. It may be sharp or very broad, and is counted only if the shift goes on by at least 0.1π before it falls back. The shifts are found with the crystal's spectrum smoothed over about 0.2% of its highest frequency, so a resonance that needs a sharper feature of that spectrum, such as a flat band's edge, isn't counted. In 200 tests on coarser grids of frequencies and wavevectors, 96% gave the same result within 3%. In the others the lowest resonance moved by up to 60%, or was found on only one grid.", "The pure crystal was relaxed in each method, at 0 K and with no thermal expansion. HSE06's was relaxed in r²SCAN with the hybrid's change in the forces and stress added, as found in a supercell of 64 atoms.", "Its harmonic force constants come from moving each atom by ±0.02 Å, in r²SCAN in a supercell of 216 atoms. HSE06's and PBEsol's are those, plus the method's own difference from r²SCAN in 64 atoms. Each supercell has one k-point, away from Γ, and a cutoff of 420 eV. The host's Ga has its d shell in the PAW core. The dipoles' long-range part has VASP's Born charges in PBEsol, and the electronic permittivity in r²SCAN from our DFT code. It's multiplied by 1.02 in HSE06 and 0.89 in PBEsol, as fitted to their distant force constants.", "Its third- and fourth-order constants were fitted to the forces in small, randomly shaken supercells, in r²SCAN and in PBEsol. HSE06 has no fit of its own. It takes r²SCAN's, with the third order multiplied by 1.01, the ratio of the two methods' cubic forces in one shaken supercell.", "The conductivity is the lattice's alone, with three-phonon, four-phonon and natural isotope scattering, and is a mean over directions unless one is named. Relaxation times were summed over a mesh of 29,791 wavevectors, except in the three lowest branches, which our own script summed over 6,000 distinct ones that crowd towards Γ. There the three- and four-phonon rates are interpolated, with the three-phonon ones near Γ calculated on meshes two and four times as fine. For longer waves than were calculated, both are taken to fall as the square of the frequency. What the full solution of the Boltzmann equation adds to the relaxation times' result was taken from a mesh of 9,261 wavevectors, and the tunnelling between branches was added."], "known_error": "This method missed our pass mark against measurements at 300 K. For 11 impurities that give few free carriers, r²SCAN's added thermal resistivity is typically off by a factor of 1.6, either way, where the mark was 1.5. The worst three are off by 2.5 to 3, and the conductivity itself typically by 22%. Of 21 pairs of their samples that differ clearly, 15 are in the right order. A twelfth impurity gave no result. It's much worse for dopants that give free carriers. For five in Si, 3C-SiC and GaN, the measured added resistivity is typically four times r²SCAN's, and can be far more, probably because the carriers' own scattering is left out. So these values aren't those of a crystal with that many free carriers. The change in the force constants is cut off beyond the nearest atoms, in every method alike. Against r²SCAN's own forces for a frozen sound wave, on ten dopants, that put the bonds' part of the scattering off by about 10% in the middle of the acoustic band, and by a typical factor of 1.5 (2.7 at worst) at the lowest frequencies tested, either way. Against published calculations of 12 defects, r²SCAN's added resistivity is within 40% for nine. For three shallow dopants it's about two to four times smaller than theirs, which we haven't explained."}, "results": {"r²SCAN": {"mean_conductivity_at_300_K_without_free_carriers_W_per_m_K": {"pure": 103, "1e17 per cm³": 103, "1e18 per cm³": 102, "1e19 per cm³": 99.4, "1e20 per cm³": 80.2, "1e21 per cm³": 41.7}, "defects_per_cm3_that_lower_it_by": {"a tenth": 3.5e+19, "half": 5.4e+20}, "with_1e20_defects_per_cm3": {"fall_at_300_K_percent": 22, "added_thermal_resistivity_at_300_K_m_K_per_kW": 2.7, "conductivity_at_300_K_with_part_of_the_scattering_W_per_m_K": {"the change of mass alone": 103, "the change of the bonds alone": 80.4}, "other_conductivities_W_per_m_K": {"at 200 K": {"pure": 173, "with_defects": 124}, "at 400 K": {"pure": 71.1, "with_defects": 58.8}, "at 600 K": {"pure": 42.1, "with_defects": 37.3}, "with boundaries that limit free paths to 20 nm, at 300 K": {"pure": 8.03, "with_defects": 7.35}, "with boundaries that limit free paths to 100 nm, at 300 K": {"pure": 22.3, "with_defects": 18.8}, "with boundaries that limit free paths to 1000 nm, at 300 K": {"pure": 58.9, "with_defects": 45.9}}, "below_which_half_of_the_heat_is_carried_by_relaxation_times_at_300_K": {"frequency_THz": {"pure": 2.1}, "free_path_nm": {"pure": 770}}, "mean_scattering_rates_of_phonons_at_300_K_per_ns": {"0.5 THz": {"by_the_defects": 0.00093, "by_their_mass_alone": 2.2e-06, "by_their_bonds_alone": 0.00092, "in_the_pure_crystal": 0.77}, "1 THz": {"by_the_defects": 0.019, "by_their_mass_alone": 3.8e-05, "by_their_bonds_alone": 0.018, "in_the_pure_crystal": 5.0}, "1.5 THz": {"by_the_defects": 0.15, "by_their_mass_alone": 0.00022, "by_their_bonds_alone": 0.15, "in_the_pure_crystal": 3.6}, "2 THz": {"by_the_defects": 1.1, "by_their_mass_alone": 0.00092, "by_their_bonds_alone": 1.1, "in_the_pure_crystal": 3.9}, "3 THz": {"by_the_defects": 17, "by_their_mass_alone": 0.009, "by_their_bonds_alone": 17, "in_the_pure_crystal": 28}, "4 THz": {"by_the_defects": 10, "by_their_mass_alone": 0.0056, "by_their_bonds_alone": 10, "in_the_pure_crystal": 160}}}, "lowest_resonance": "none up to 4.2 THz, below which over 90% of the pure crystal's heat is carried", "the_guest's_neighbours": [{"to": "4 Ga", "distance_Å": 2.46, "stretching_constant_eV_per_Å2": 2.6}], "P's_neighbours_in_the_pure_crystal": [{"to": "4 Ga", "distance_Å": 2.37, "stretching_constant_eV_per_Å2": 6.4}], "principal_stiffnesses_against_moving_that_atom_alone_eV_per_Å2": {"S": [8.1, 8.1, 8.1], "P in the pure crystal": [13.1, 13.1, 13.1]}}, "HSE06": {"mean_conductivity_at_300_K_without_free_carriers_W_per_m_K": {"pure": 113, "1e17 per cm³": 113, "1e18 per cm³": 113, "1e19 per cm³": 109, "1e20 per cm³": 86.9, "1e21 per cm³": 44.6}, "defects_per_cm3_that_lower_it_by": {"a tenth": 3.2e+19, "half": 5e+20}, "with_1e20_defects_per_cm3": {"fall_at_300_K_percent": 23, "added_thermal_resistivity_at_300_K_m_K_per_kW": 2.7, "conductivity_at_300_K_with_part_of_the_scattering_W_per_m_K": {"the change of mass alone": 113, "the change of the bonds alone": 87.0}, "other_conductivities_W_per_m_K": {"at 200 K": {"pure": 189, "with_defects": 133}, "at 400 K": {"pure": 78.3, "with_defects": 63.9}, "at 600 K": {"pure": 46.7, "with_defects": 40.9}, "with boundaries that limit free paths to 20 nm, at 300 K": {"pure": 8.41, "with_defects": 7.64}, "with boundaries that limit free paths to 100 nm, at 300 K": {"pure": 23.6, "with_defects": 19.6}, "with boundaries that limit free paths to 1000 nm, at 300 K": {"pure": 63.2, "with_defects": 48.5}}, "below_which_half_of_the_heat_is_carried_by_relaxation_times_at_300_K": {"frequency_THz": {"pure": 2.1}, "free_path_nm": {"pure": 840}}, "mean_scattering_rates_of_phonons_at_300_K_per_ns": {"0.5 THz": {"by_the_defects": 0.00083, "by_their_mass_alone": 2.1e-06, "by_their_bonds_alone": 0.00083, "in_the_pure_crystal": 0.75}, "1 THz": {"by_the_defects": 0.017, "by_their_mass_alone": 3.7e-05, "by_their_bonds_alone": 0.017, "in_the_pure_crystal": 4.4}, "1.5 THz": {"by_the_defects": 0.14, "by_their_mass_alone": 0.00021, "by_their_bonds_alone": 0.13, "in_the_pure_crystal": 3.4}, "2 THz": {"by_the_defects": 0.97, "by_their_mass_alone": 0.00088, "by_their_bonds_alone": 0.95, "in_the_pure_crystal": 3.5}, "3 THz": {"by_the_defects": 17, "by_their_mass_alone": 0.0089, "by_their_bonds_alone": 17, "in_the_pure_crystal": 24}, "4 THz": {"by_the_defects": 11, "by_their_mass_alone": 0.0058, "by_their_bonds_alone": 11, "in_the_pure_crystal": 120}}}, "lowest_resonance": "none up to 4.2 THz, below which over 90% of the pure crystal's heat is carried", "the_guest's_neighbours": [{"to": "4 Ga", "distance_Å": 2.45, "stretching_constant_eV_per_Å2": 2.7}], "P's_neighbours_in_the_pure_crystal": [{"to": "4 Ga", "distance_Å": 2.37, "stretching_constant_eV_per_Å2": 6.7}], "principal_stiffnesses_against_moving_that_atom_alone_eV_per_Å2": {"S": [8.3, 8.3, 8.3], "P in the pure crystal": [13.5, 13.5, 13.5]}}, "PBEsol": {"mean_conductivity_at_300_K_without_free_carriers_W_per_m_K": {"pure": 98.3, "1e17 per cm³": 98.3, "1e18 per cm³": 98.0, "1e19 per cm³": 95.4, "1e20 per cm³": 78.2, "1e21 per cm³": 42.1}, "defects_per_cm3_that_lower_it_by": {"a tenth": 3.9e+19, "half": 6.3e+20}, "with_1e20_defects_per_cm3": {"fall_at_300_K_percent": 20, "added_thermal_resistivity_at_300_K_m_K_per_kW": 2.6, "conductivity_at_300_K_with_part_of_the_scattering_W_per_m_K": {"the change of mass alone": 98.3, "the change of the bonds alone": 78.4}, "other_conductivities_W_per_m_K": {"at 200 K": {"pure": 168, "with_defects": 123}, "at 400 K": {"pure": 66.4, "with_defects": 56.2}, "at 600 K": {"pure": 38.3, "with_defects": 34.6}, "with boundaries that limit free paths to 20 nm, at 300 K": {"pure": 8.13, "with_defects": 7.52}, "with boundaries that limit free paths to 100 nm, at 300 K": {"pure": 22.0, "with_defects": 19.0}, "with boundaries that limit free paths to 1000 nm, at 300 K": {"pure": 56.3, "with_defects": 45.2}}, "below_which_half_of_the_heat_is_carried_by_relaxation_times_at_300_K": {"frequency_THz": {"pure": 2.0}, "free_path_nm": {"pure": 760}}, "mean_scattering_rates_of_phonons_at_300_K_per_ns": {"0.5 THz": {"by_the_defects": 0.0011, "by_their_mass_alone": 2.7e-06, "by_their_bonds_alone": 0.0011, "in_the_pure_crystal": 0.88}, "1 THz": {"by_the_defects": 0.022, "by_their_mass_alone": 4.7e-05, "by_their_bonds_alone": 0.022, "in_the_pure_crystal": 3.4}, "1.5 THz": {"by_the_defects": 0.19, "by_their_mass_alone": 0.00029, "by_their_bonds_alone": 0.19, "in_the_pure_crystal": 3.5}, "2 THz": {"by_the_defects": 1.6, "by_their_mass_alone": 0.0014, "by_their_bonds_alone": 1.6, "in_the_pure_crystal": 5.6}, "3 THz": {"by_the_defects": 16, "by_their_mass_alone": 0.011, "by_their_bonds_alone": 16, "in_the_pure_crystal": 32}, "4 THz": {"by_the_defects": 7.0, "by_their_mass_alone": 0.0069, "by_their_bonds_alone": 7.0, "in_the_pure_crystal": 110}}}, "lowest_resonance": "none up to 4 THz, below which over 90% of the pure crystal's heat is carried", "the_guest's_neighbours": [{"to": "4 Ga", "distance_Å": 2.45, "stretching_constant_eV_per_Å2": 2.9}], "P's_neighbours_in_the_pure_crystal": [{"to": "4 Ga", "distance_Å": 2.37, "stretching_constant_eV_per_Å2": 6.5}], "principal_stiffnesses_against_moving_that_atom_alone_eV_per_Å2": {"S": [7.8, 7.8, 7.8], "P in the pure crystal": [12.5, 12.5, 12.5]}}}, "agreement": "At 300 K, 1e20 of these defects per cm³ lower the mean conductivity by 22% in r²SCAN, 23% in HSE06 and 20% in PBEsol. So the methods agree closely on the added resistivity, whose largest value is 1.05 times the smallest. Beside that of the P that it replaces, the guest's mean stiffness is 38% lower in r²SCAN, 38% lower in HSE06 and 37% lower in PBEsol. In every method the change of the bonds alone scatters more than that of mass. None of them has a resonance in the range that was searched.", "structure": {"host": {"cell_in_Å": {"r²SCAN": {"a": 5.467}, "HSE06": {"a": 5.463}, "PBEsol": {"a": 5.474}}, "sites_in_r²SCAN": [["Ga", "4a", 0.0, 0.0, 0.0], ["P", "4c", 0.25, 0.25, 0.25]], "starting_structure": "a measured one from the Crystallography Open Database"}, "the_guest's_place_in_r²SCAN_as_fractions_of_the_cell": [0.25, 0.25, 0.25], "nearby_atoms_in_r²SCAN_in_Å_from_the_guest_with_x_along_a_and_y_in_the_plane_of_a_and_b": [["S", 0.0, 0.0, 0.0], ["Ga", 1.42, 1.42, -1.42], ["Ga", -1.42, -1.42, -1.42], ["Ga", 1.42, -1.42, 1.42], ["Ga", -1.42, 1.42, 1.42], ["P", 2.73, 2.73, 0.01], ["P", -0.01, 2.73, -2.73], ["P", 2.73, -0.01, -2.73], ["P", -2.73, -2.73, 0.02], ["P", -2.73, 0.01, -2.73], ["P", 2.73, 0.01, 2.73], ["P", -0.02, -2.73, 2.73], ["P", 2.73, -2.73, -0.01], ["P", 0.01, -2.73, -2.73], ["P", -2.73, 2.73, -0.01], ["P", -2.73, -0.02, 2.73], ["P", 0.01, 2.73, 2.73]]}, "notes": {"on all the methods": ["These values are for this defect alone, spread at random, with no clusters or precipitates. The higher concentrations may be far more than the crystal can dissolve.", "A charged defect comes with free carriers or with other defects that balance its charge, and their own scattering is left out, as is any heat that carriers conduct. For a shallow dopant, the free carriers can scatter more than the dopant does.", "The charge's pull on the ions is included only within the supercell. In 16 tests in r²SCAN, carrying it on to 11 Å by Coulomb's law typically raised the added resistivity by about 10% (from −4 to +21%), so it's probably a little low here, unless other charges screen that pull. The rates at the lowest frequencies typically rose by half, and at most nearly threefold, while some others fell. In 56 more tests it moved the lowest resonance by over 10% in about a tenth, and at most by a factor of two.", "Spin–orbit coupling is left out.", "In r²SCAN, the added resistivity at 1e20 per cm³ changes by under 0.1% without the finest mesh of wavevectors, by relaxation times, and by 0.9% if the second neighbours' own force constants come from the strain alone.", "The pure crystal's own force constants and scattering rates were calculated once beforehand, in 113 core-hours, which the runs below leave out.", "VASP prints its BRMIX warning once in a charged cell's first, rough run, since that starts from neutral atoms' density. That one is harmless."]}, "run_times": ["r²SCAN relaxation in VASP, 2 runs (64 to 216 atoms): 403 to 488 s each on 32 vCPUs (AMD EPYC, Intel Xeon).", "r²SCAN relaxation in VASP (64 atoms): 68 s on 16 vCPUs (Intel Xeon).", "r²SCAN force constants in VASP (64 atoms): 682 s on 16 vCPUs (AMD EPYC).", "the change in the force constants, and the supercell's stability, 4 runs: 2 to 3 s each on 4 vCPUs (AMD EPYC, Intel Xeon).", "r²SCAN force constants in VASP, 2 runs (216 atoms): 1,011 to 1,766 s each on 32 vCPUs (AMD EPYC, Intel Xeon).", "the T-matrix, and the Boltzmann equation in phono3py, 3 runs: 396 to 430 s each on 16 vCPUs (AMD EPYC).", "the scattering's phase shifts, for any resonances, 3 runs: 78 to 85 s each on 16 vCPUs (AMD EPYC).", "HSE06 relaxation in VASP (64 atoms): 372 s on 16 vCPUs (AMD EPYC).", "HSE06 force constants in VASP (64 atoms): 1,295 s on 16 vCPUs (AMD EPYC).", "PBEsol relaxation in VASP (64 atoms): 62 s on 16 vCPUs (AMD EPYC).", "PBEsol force constants in VASP (64 atoms): 171 s on 16 vCPUs (AMD EPYC)."]}